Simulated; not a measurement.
{"formula": "CaY3Cu4", "space_group": "R-3m", "property": "Bader charges", "method": {"name": "r²SCAN, with Bader's analysis of the density", "program": "our DFT code", "known_error": "In our tests on over 100 crystals, our DFT code's and VASP's mean charges of an element differed by 0.01 e in the median, and by about 0.3 e at most, in perchlorates, where our DFT code's match a calculation with all the electrons."}, "notes": ["Sites are numbered by element in the order of the structure's list, and are given only where an element's atoms differ by 0.05 e or more.", "A Bader charge is not an oxidation state: in a salt it's usually smaller, and in an alloy it also counts how the atoms share the space.", "Our own script averages the atoms' charges, and gives any maximum of the density on a bond between two like atoms of a non-metal or metalloid to those atoms.", "Electrons between the atoms, as in an electride, count as an atom's unless the density has a maximum there."], "structure": {"cell": {"a": 4.903, "c": 24.126}, "sites": [["Ca", "3a", 0, 0, 0], ["Y", "3b", 0, 0, 0.5], ["Y", "6c", 0, 0, 0.2514], ["Cu", "6c", 0, 0, 0.129], ["Cu", "6c", 0, 0, 0.3784]], "relaxed_in": "r²SCAN", "starting_structure": "a calculated one from the Alexandria database"}, "values": {"mean_charges_e": {"Ca": 1.27, "Y": 1.51, "Cu": -1.45}, "charges_of_unlike_sites_e": {"Cu1": -1.41, "Cu2": -1.48}, "mean_basin_volumes_Å3": {"Ca": 14.0, "Y": 17.0, "Cu": 25.6}}, "ground_state": {"method": "r²SCAN", "program": "our DFT code", "energy_above_hull_meV_per_atom": 51, "magnetic_order": "none"}, "run_times": {"this_property": ["Our DFT code, r²SCAN single point with Bader charges (8 atoms, 500 k-points): 18 s on 4 vCPUs (AMD EPYC)."]}}